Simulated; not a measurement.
{"material": "amorphous Ta₀.₆La₀.₄O₂.₁ on AlGaAs₂", "family": "amorphous insulators on silicon, germanium and other cubic channels", "design": {"channel": "AlGaAs2", "host": "Ta", "guest": "La", "share": 0.4, "nitrogen": 0}, "what": "one cell of amorphous Ta₀.₆La₀.₄O₂.₁", "formula": "La12Ta18O63", "method": "Quenched from the melt with the learned potential PET-MAD, which also gave the vibrations, and relaxed with its cell in r²SCAN (our DFT code). The gap with vibrations is from one snapshot, so its difference from the gap at rest is noisy. A gap is at Γ. It passes over one filled level for every 20 anions, and up to as many empty ones that are spread over fewer than ten atoms. The optical permittivity is from r²SCAN in VASP.", "check_against_measurements": {"summary": "This method failed its check, against internal photoemission from one group on 12 channels and photoemission from seven groups on silicon. Between channels, a change in the insulator's conduction edge over the channel's valence edge was 0.68 eV off (root mean square), where 0.5 was allowed and predicting no change gives 0.70. A change of insulator was 0.69 eV off for electrons, against 0.64, and 0.87 for holes, against 0.92. Without silica, both were about twice as far off as predicting no change. Against internal photoemission, the conduction edges of insulators other than silica lay 0.5 eV too low on silicon, on average, and 0.5 eV too high on germanium. Barriers for holes were 0.7 eV too high on average, and Al₂O₃'s and HfO₂'s on silicon 0.9 to 2.3 eV too high. Nine of the alloy channels weren't compared, SiGe among them. The channel's gap, which the barrier for electrons subtracts, is unchecked, as are the density, the permittivity and the bonds.", "properties": {}}, "caveats": ["By our own rule, a cell is partly crystallised if its cations' strongest Bragg peak is over half a perfect crystal's. Glassy ones have 0.15 to 0.4 of it, and some lie between.", "The hybrid's gaps of these glasses can miss those of real films by about 2 eV either way. Silica's is 9.9 eV against a measured 8.9 (Afanas'ev and Stesmans, 2000)."], "quench_ps": 13.8, "partly_crystallised": false, "density_g_cm3": 6.964, "optical_permittivity_zz": 4.048, "gap_ev": {"r2scan": 4.32, "hse06": 5.391, "dielectric_dependent_pbe0": 6.132, "dielectric_dependent_pbe0_with_vibrations": 5.934}, "cations": {"La": {"anions_around": 7.833, "median_bond_angstrom": 2.524}, "Ta": {"anions_around": 5.667, "median_bond_angstrom": 1.967}}, "largest_force_left_ev_angstrom": 0.015, "structure_from_learned_potential": {"lattice_angstrom": [[11.384, 0.0, 0.0], [0.0, 11.384, 0.0], [0.0, 0.0, 11.384]], "sites_fractional": [["O", 0.0382, 0.9558, 0.2791], ["La", 0.6144, 0.0653, 0.4356], ["O", 0.6963, 0.4466, 0.7336], ["O", 0.7101, 0.2453, 0.4529], ["O", 0.8485, 0.5198, 0.9387], ["O", 0.2018, 0.5095, 0.0517], ["O", 0.8926, 0.1325, 0.0779], ["O", 0.1651, 0.2508, 0.6233], ["La", 0.78, 0.7403, 0.9125], ["Ta", 0.3286, 0.7626, 0.7493], ["Ta", 0.6859, 0.382, 0.3568], ["Ta", 0.5978, 0.5725, 0.0825], ["O", 0.093, 0.9937, 0.5133], ["O", 0.016, 0.9926, 0.9169], ["O", 0.0623, 0.6175, 0.2428], ["Ta", 0.8998, 0.1277, 0.9061], ["Ta", 0.0628, 0.8657, 0.8174], ["La", 0.1851, 0.4619, 0.2649], ["O", 0.6699, 0.4182, 0.0672], ["O", 0.8218, 0.3819, 0.2745], ["O", 0.5257, 0.0982, 0.0276], ["O", 0.7874, 0.6758, 0.6113], ["O", 0.675, 0.8597, 0.4798], ["La", 0.4773, 0.2973, 0.087], ["O", 0.4096, 0.3934, 0.6672], ["Ta", 0.0781, 0.1199, 0.6372], ["Ta", 0.064, 0.7911, 0.2359], ["La", 0.251, 0.057, 0.9423], ["O", 0.9097, 0.8592, 0.4667], ["O", 0.2654, 0.3896, 0.4459], ["O", 0.32, 0.6121, 0.2904], ["O", 0.8019, 0.2753, 0.8796], ["La", 0.5456, 0.5623, 0.6175], ["La", 0.3141, 0.6939, 0.0565], ["O", 0.1609, 0.8108, 0.1137], ["Ta", 0.7803, 0.8656, 0.6054], ["O", 0.5989, 0.203, 0.683], ["O", 0.1441, 0.4394, 0.8179], ["Ta", 0.7239, 0.4239, 0.8946], ["O", 0.5569, 0.2876, 0.2869], ["O", 0.9505, 0.876, 0.6832], ["O", 0.9414, 0.1488, 0.527], ["O", 0.8029, 0.0235, 0.3418], ["O", 0.0041, 0.1864, 0.3045], ["Ta", 0.0658, 0.816, 0.5332], ["O", 0.0571, 0.2323, 0.9527], ["O", 0.6215, 0.8699, 0.9859], ["O", 0.5852, 0.9528, 0.2484], ["O", 0.4301, 0.1706, 0.4636], ["O", 0.7361, 0.024, 0.6212], ["Ta", 0.1588, 0.3751, 0.9637], ["O", 0.1676, 0.1114, 0.1207], ["Ta", 0.4755, 0.2734, 0.7582], ["La", 0.5915, 0.0014, 0.7945], ["O", 0.734, 0.672, 0.1081], ["O", 0.4363, 0.8763, 0.7174], ["O", 0.0534, 0.3611, 0.1295], ["O", 0.2951, 0.2872, 0.9668], ["O", 0.694, 0.8283, 0.7438], ["O", 0.4927, 0.4565, 0.4248], ["O", 0.2209, 0.8375, 0.8777], ["La", 0.7436, 0.8043, 0.2921], ["Ta", 0.0329, 0.1935, 0.1409], ["O", 0.1437, 0.7858, 0.3955], ["O", 0.1641, 0.799, 0.672], ["La", 0.1836, 0.4606, 0.6229], ["La", 0.8912, 0.5413, 0.1613], ["Ta", 0.9554, 0.0476, 0.3891], ["O", 0.5167, 0.7077, 0.1819], ["Ta", 0.872, 0.5731, 0.516], ["O", 0.445, 0.5069, 0.1019], ["O", 0.9118, 0.7824, 0.176], ["O", 0.3936, 0.6809, 0.8726], ["Ta", 0.4022, 0.31, 0.39], ["O", 0.9832, 0.7475, 0.8887], ["O", 0.331, 0.3007, 0.2421], ["Ta", 0.48, 0.6069, 0.3192], ["O", 0.0238, 0.6502, 0.5487], ["O", 0.5487, 0.3392, 0.8898], ["O", 0.6292, 0.5284, 0.2622], ["O", 0.1552, 0.0267, 0.7489], ["O", 0.6228, 0.5858, 0.918], ["La", 0.8062, 0.2803, 0.6306], ["O", 0.3757, 0.909, 0.0618], ["O", 0.5233, 0.6889, 0.4467], ["Ta", 0.5292, 0.9499, 0.0927], ["O", 0.4001, 0.1371, 0.8057], ["O", 0.7804, 0.0269, 0.8782], ["O", 0.9556, 0.1643, 0.7469], ["O", 0.3439, 0.636, 0.6417], ["O", 0.8494, 0.6225, 0.3613], ["O", 0.9462, 0.4326, 0.5706], ["O", 0.7201, 0.4731, 0.498]]}, "structure_after_r2scan": {"lattice_angstrom": [[11.563, 0.065, -0.096], [0.065, 10.622, 0.313], [-0.096, 0.313, 11.526]], "sites_fractional": [["O", 0.0422, 0.0055, 0.2496], ["La", 0.6037, 0.0607, 0.43], ["O", 0.6844, 0.4645, 0.7409], ["O", 0.6763, 0.2507, 0.4838], ["O", 0.8387, 0.5283, 0.9473], ["O", 0.2454, 0.4408, 0.0756], ["O", 0.9049, 0.1219, 0.0762], ["O", 0.1586, 0.2546, 0.6336], ["La", 0.8207, 0.7833, 0.9426], ["Ta", 0.3241, 0.736, 0.7455], ["Ta", 0.6683, 0.384, 0.3651], ["Ta", 0.604, 0.5975, 0.0862], ["O", 0.1033, 0.0139, 0.5028], ["O", 0.9853, 0.9531, 0.9023], ["O", 0.0819, 0.636, 0.1785], ["Ta", 0.896, 0.1246, 0.9092], ["Ta", 0.0671, 0.8519, 0.7988], ["La", 0.168, 0.4455, 0.275], ["O", 0.6736, 0.4332, 0.0812], ["O", 0.7999, 0.3588, 0.2874], ["O", 0.4663, 0.092, 0.0587], ["O", 0.8288, 0.6816, 0.5995], ["O", 0.6946, 0.8505, 0.4779], ["La", 0.4396, 0.3101, 0.104], ["O", 0.421, 0.3785, 0.6741], ["Ta", 0.0681, 0.1202, 0.6388], ["Ta", 0.0665, 0.8142, 0.2043], ["La", 0.2687, 0.0346, 0.9507], ["O", 0.927, 0.8799, 0.4424], ["O", 0.2557, 0.3995, 0.4625], ["O", 0.3139, 0.6085, 0.2785], ["O", 0.801, 0.2819, 0.8871], ["La", 0.5344, 0.5735, 0.6167], ["La", 0.2783, 0.668, 0.0442], ["O", 0.1617, 0.8662, 0.0903], ["Ta", 0.7959, 0.8672, 0.6077], ["O", 0.5998, 0.2018, 0.739], ["O", 0.1287, 0.4515, 0.8428], ["Ta", 0.7099, 0.4375, 0.9013], ["O", 0.5422, 0.2844, 0.3019], ["O", 0.9647, 0.8913, 0.6575], ["O", 0.9313, 0.1601, 0.525], ["O", 0.8063, 0.0582, 0.337], ["O", 0.0215, 0.2261, 0.3018], ["Ta", 0.0774, 0.8221, 0.5085], ["O", 0.0701, 0.1926, 0.9488], ["O", 0.6248, 0.8832, 0.9964], ["O", 0.5952, 0.9628, 0.249], ["O", 0.4245, 0.1584, 0.4878], ["O", 0.7265, 0.0295, 0.6194], ["Ta", 0.1657, 0.344, 0.9642], ["O", 0.2082, 0.1566, 0.1148], ["Ta", 0.4616, 0.2649, 0.7955], ["La", 0.5909, 0.9797, 0.7881], ["O", 0.75, 0.6785, 0.1217], ["O", 0.4631, 0.8109, 0.7148], ["O", 0.0435, 0.3528, 0.1064], ["O", 0.3113, 0.276, 0.9148], ["O", 0.7283, 0.8144, 0.7479], ["O", 0.4898, 0.4653, 0.4353], ["O", 0.2225, 0.8179, 0.8665], ["La", 0.7603, 0.8167, 0.2866], ["Ta", 0.0505, 0.1657, 0.1459], ["O", 0.1412, 0.8058, 0.3635], ["O", 0.17, 0.7967, 0.6549], ["La", 0.1631, 0.4704, 0.6347], ["La", 0.8818, 0.5003, 0.1518], ["Ta", 0.9551, 0.0763, 0.3863], ["O", 0.5322, 0.7418, 0.1926], ["Ta", 0.8809, 0.5636, 0.5024], ["O", 0.4523, 0.5369, 0.1116], ["O", 0.9155, 0.8316, 0.1482], ["O", 0.3582, 0.6213, 0.8659], ["Ta", 0.393, 0.3136, 0.4192], ["O", 0.9949, 0.7116, 0.8559], ["O", 0.321, 0.3015, 0.2748], ["Ta", 0.4698, 0.6248, 0.3168], ["O", 0.0432, 0.6443, 0.5236], ["O", 0.5439, 0.3467, 0.9158], ["O", 0.6219, 0.5442, 0.2756], ["O", 0.1486, 0.0252, 0.756], ["O", 0.6207, 0.6119, 0.9257], ["La", 0.7828, 0.2758, 0.6495], ["O", 0.3828, 0.8608, 0.0446], ["O", 0.4899, 0.7139, 0.4432], ["Ta", 0.5199, 0.9291, 0.1045], ["O", 0.411, 0.0922, 0.8092], ["O", 0.7731, 0.0224, 0.8854], ["O", 0.9458, 0.1623, 0.7472], ["O", 0.327, 0.6155, 0.6327], ["O", 0.883, 0.6132, 0.3418], ["O", 0.9503, 0.4216, 0.5778], ["O", 0.7247, 0.4877, 0.4955]]}, "run_times": ["r²SCAN and HSE06 on the channel's crystal in our DFT code (8 atoms): 41 s on 16 vCPUs (AMD EPYC).", "melt, quench and vibrations of the glass with PET-MAD, 6 runs (93 atoms): 1,301 to 1,402 s each on 4 vCPUs (AMD EPYC).", "r²SCAN relaxation of the glass in our DFT code, 6 runs (93 atoms): 274 to 782 s each on 16 vCPUs (AMD EPYC, Intel Xeon).", "levels of the glass in our DFT code, once with HSE06 and twice with dielectric-dependent PBE0, 6 runs (93 atoms): 253 to 1,895 s each on 16 vCPUs (AMD EPYC, Intel Xeon).", "melt and quench of the insulator on the channel with PET-MAD, 10 runs (224 atoms): 870 to 2,498 s each on 16 vCPUs (AMD EPYC, Intel Xeon).", "r²SCAN relaxation of the stack in our DFT code, 10 runs (224 atoms): 222 to 834 s each on 16 vCPUs (AMD EPYC, Intel Xeon)."]}